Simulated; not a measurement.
{"formula": "C13H7F4N", "space_group": "Pc", "property": "effective masses", "method": {"name": "r²SCAN+rVV10 without spin–orbit coupling or phonons, as the bare bands' conductivity masses, averaged over each edge's carriers at 300 K", "program": "The DFT code and BoltzTraP2 26.3.1", "known_error": "We have no test on crystals of molecules or on bands as narrow as its electrons', whose masses depend strongly on the functional, and whose real carriers often hop as small polarons."}, "notes": ["A carrier's mass is the harmonic mean over directions.", "The distance to the next band is the least at one k-point, among the states within 0.1 eV of the edge.", "A density-of-states mass gives the effective density of states at 300 K, and can lie under the conductivity mass where a band isn't parabolic.", "Coordinates of k are in the reciprocal axes of the conventional cell.", "The remaining notes are on the crystal's structure and ground state.", "In a crystal of molecules, the gap in r²SCAN+rVV10 was typically 35 to 45% narrower than by G₀W₀ in our tests."], "values": {"electron_mass_mₑ": 5.5, "electron_masses_by_direction_mₑ": {"at 3° from a": 2.7, "at 3° from the normal to the ab plane": 10, "along b": 12}, "electron_density_of_states_mass_mₑ": 4.4, "effective_density_of_conduction_states_at_300_K_per_cm3": 2.3e+20, "conduction_bottom_at": "zone-boundary point k = (0.5, 0, 0)", "distance_to_the_next_conduction_band_eV": 0.0, "hole_mass_mₑ": 2.4, "hole_masses_by_direction_mₑ": {"along a": 1.1, "along b": 3.1, "normal to the ab plane": 35}, "hole_density_of_states_mass_mₑ": 3.3, "effective_density_of_valence_states_at_300_K_per_cm3": 1.5e+20, "valence_top_at": "zone-boundary point k = (0.5, 0.5, 0)", "distance_to_the_next_valence_band_eV": 0.0}, "structure": {"cell": {"a": 4.469, "b": 9.947, "c": 11.995, "beta": 109.74}, "sites": [["C", "2a", 0, 0.0134, 0], ["C", "2a", 0.0096, 0.1032, 0.9118], ["C", "2a", 0.0184, 0.4666, 0.4574], ["C", "2a", 0.049, 0.3835, 0.3686], ["C", "2a", 0.2186, 0.4528, 0.5731], ["C", "2a", 0.2294, 0.0312, 0.1127], ["C", "2a", 0.2375, 0.2033, 0.9332], ["C", "2a", 0.2771, 0.2851, 0.393], ["C", "2a", 0.4548, 0.1324, 0.1338], ["C", "2a", 0.4517, 0.354, 0.599], ["C", "2a", 0.4625, 0.2199, 0.0439], ["C", "2a", 0.4829, 0.2699, 0.51], ["C", "2a", 0.7293, 0.1677, 0.5416], ["H", "2a", 0.1896, 0.5182, 0.6408], ["H", "2a", 0.2346, 0.0353, 0.6848], ["H", "2a", 0.2966, 0.2198, 0.3235], ["H", "2a", 0.6112, 0.3416, 0.6893], ["H", "2a", 0.6305, 0.1422, 0.2215], ["H", "2a", 0.6391, 0.2982, 0.0585], ["H", "2a", 0.8815, 0.1684, 0.6345], ["N", "2a", 0.762, 0.0839, 0.4655], ["F", "2a", 0.2307, 0.2843, 0.8423], ["F", "2a", 0.7878, 0.4407, 0.9278], ["F", "2a", 0.7921, 0.0952, 0.8031], ["F", "2a", 0.8459, 0.4017, 0.2577]], "relaxed_in": "r²SCAN+rVV10", "starting_structure": "a measured one from the Crystallography Open Database"}, "ground_state": {"method": "r²SCAN+rVV10", "program": "dft", "energy_above_hull_meV_per_atom": 363, "magnetic_order": "none"}, "run_times": {"this_property": ["r²SCAN+rVV10 single point with band energies, 5 runs (50 atoms, 20 k-points): from 17 s (bands at 38 k-points) to 1.7 min (bands at 320 k-points) on 16 vCPUs (Intel Xeon), summing to 5.2 min.", "BoltzTraP2, band interpolation and Boltzmann transport (50 atoms, 4 bands, 397 irreducible k-points): 5 s on 4 vCPUs (Intel Xeon).", "Together these used 83 vCPU-minutes."]}}